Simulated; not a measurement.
{"series": "Guests in place of Si at the Σ5 (001) twist boundary of Si (diamond)", "what_changes": "the guest or its charge", "about": "These values are gathered from the members' own records, and the series may have further members that aren't given here. A pair of members is compared in the methods that have both. The methods disagree on it if two put it in opposite orders, each by more than any stated margin, and it's otherwise too close to tell if one is within that margin. Signs are counted likewise. A percentage is null where the mean size is within the margin. Agreement between methods doesn't show that they're right.", "quantities": [{"quantity": "segregation energy, in eV: the guest's lowest form at the boundary less its lowest in the bulk, so negative where it's bound", "methods_and_checks": ["r²SCAN relaxations, from a learned potential's search, with the other methods as single points on those structures, scaled to their own lattices. They're at 0 K, with one guest in a small periodic cell. DD-PBE0 is the dielectric-dependent hybrid, with 8.5% of exact exchange, from r²SCAN's ε∞ of the crystal. A guest is kept to its named sort of site, in the bulk too, though it may prefer another. In our tests on 11 cases in semiconductors, twice the area moved the lowest segregation energy by 0.02 eV on average (5% of the mean size, and at most 0.15 eV). Harder searches on other potentials found a form over 0.05 eV lower, in the bulk or at the boundary, in none of 20 random cases. Too few measurements could be compared to pass or fail our segregation energies in semiconductors. The mean error of r²SCAN was 0.62 eV for 3 enthalpies in polycrystalline Si (52% of their size, with all of ours too weakly bound). The median of three of our higher-energy boundaries stood for a polycrystal."], "members": [{"member": "Cu in place of Si, at charge 0", "r²SCAN": -1.1, "HSE06": -1.21, "DD-PBE0": -1.1, "PBEsol": -1.07}, {"member": "As in place of Si, at charge 0", "note": "In r²SCAN, in the perfect crystal, an electron or hole lies mostly in the host's states and not at the guest, so the energy depends on the cell's size and k-points. In r²SCAN, HSE06, DD-PBE0 and PBEsol, in a grain's middle, an electron or hole lies mostly in the host's states and not at the guest, so the energy depends on the cell's size and k-points. In DD-PBE0, in a grain's middle, the program questioned a state or an energy (uneven_filling).", "r²SCAN": -0.28, "HSE06": -0.31, "DD-PBE0": -0.29, "PBEsol": -0.17}, {"member": "As in place of Si, at charge +1", "r²SCAN": -0.26, "HSE06": -0.26, "DD-PBE0": -0.24, "PBEsol": -0.24}, {"member": "Au in place of Si, at charge 0", "r²SCAN": -0.95, "HSE06": -1.09, "DD-PBE0": -1.01, "PBEsol": -0.93}], "agreement": {"margin": 0.05, "all methods": {"on_each_member's_sign": {"agree": 4, "disagree": 0}, "on_each_pair's_order": {"agree": 5, "disagree": 0, "too_close_to_tell": 1}}, "HSE06 against r²SCAN": {"on_each_member's_sign": {"agree": 4, "disagree": 0}, "on_each_pair's_order": {"agree": 5, "disagree": 0, "too_close_to_tell": 1}, "mean_difference": -0.07, "mean_absolute_difference_as_percent_of_the_mean_size": 10.8, "mean_absolute_difference_in_changes_between_members_as_percent_of_their_mean_size": 15.7}, "DD-PBE0 against r²SCAN": {"on_each_member's_sign": {"agree": 4, "disagree": 0}, "on_each_pair's_order": {"agree": 5, "disagree": 0, "too_close_to_tell": 1}, "mean_difference": -0.0125, "mean_absolute_difference_as_percent_of_the_mean_size": 3.5, "mean_absolute_difference_in_changes_between_members_as_percent_of_their_mean_size": 7.8}, "PBEsol against r²SCAN": {"on_each_member's_sign": {"agree": 4, "disagree": 0}, "on_each_pair's_order": {"agree": 5, "disagree": 0, "too_close_to_tell": 1}, "mean_difference": 0.045, "mean_absolute_difference_as_percent_of_the_mean_size": 6.9, "mean_absolute_difference_in_changes_between_members_as_percent_of_their_mean_size": 8.8}}}]}